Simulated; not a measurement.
{"formula": "LaMn6Sn4Ge2", "space_group": "P6/mmm", "property": "Mössbauer parameters", "of": {"nucleus": "119Sn"}, "method": {"name": "r²SCAN", "program": "dft", "known_error": "In our tests its isomer shifts missed 27 measured ones by 0.12 mm/s on average, and its splittings were typically a quarter off, and too large for tin(II)."}, "notes": ["The parameters are for atoms at rest. Velocities are for the γ ray of 23.87 keV. The splitting has the sign of eQVzz, for the excited level's tabulated quadrupole moment Q of −132 mb (Stone, IAEA, INDC(NDS)-0833, 2021). A site's number counts its element's sites in the structure's order.", "The hyperfine field rests on the calculated magnetic order, leaves out its orbital and dipolar parts, and isn't given as a value. At Sb in Pd₂MnSb it was 15% too large (Phys. Rev. C 13, OSTI 7362589).", "The isomer shift is against CaSnO₃ or SnO₂, from the density at the nucleus by a straight line that is fitted to the measured shifts of 27 sites. How well it ranks similar crystals hasn't been tested.", "Spin–orbit coupling is left out, which can move the gradients at and beside Sn. In our tests it moved some heavy elements' by next to nothing, and Bi's in Bi₂Se₃ by over half.", "The gradients are those of the magnetic state, whose order, uneven filling of the orbitals or slight distortion can give a site a gradient or an asymmetry that the structure's symmetry forbids.", "The remaining notes are on the crystal's structure and ground state.", "r²SCAN puts grey tin, the reference for Sn, about 0.1 eV per atom too far below white tin, the metal (against the real difference in Mehl et al., arXiv:2010.07168). So a metal's formation energy can be about 0.1 eV too high for each Sn atom, as our fit to measured intermetallics also finds, with a wide scatter. That changes its energy above the hull only where elemental Sn is a competing phase.", "r²SCAN can give a metal moments that are too large, or that the real one lacks, and can choose the wrong order.", "r²SCAN's large moments on Mn made several metals' volumes over 5% too large in our tests."], "values": {"sites": {"Sn1": {"isomer_shift_mm_per_s": 2.14, "quadrupole_splitting_mm_per_s": 1.4, "Vzz_1e21_V_per_m2": -16.9, "asymmetry": 0, "Vzz_axis": "along c", "contact_hyperfine_field_T": null}, "Sn2": {"isomer_shift_mm_per_s": 2.08, "quadrupole_splitting_mm_per_s": 0.77, "Vzz_1e21_V_per_m2": -9.24, "asymmetry": 0, "Vzz_axis": "along c (along its bonds to La and Sn)", "contact_hyperfine_field_T": null}}, "mean_isomer_shift_mm_per_s": 2.11}, "structure": {"cell": {"a": 5.724, "c": 8.89}, "sites": [["La", "1a", 0, 0, 0], ["Mn", "6i", 0.5, 0, 0.2305], ["Sn", "2d", "1/3", "2/3", 0.5], ["Sn", "2e", 0, 0, 0.3418], ["Ge", "2c", "1/3", "2/3", 0]], "relaxed_in": "r²SCAN", "starting_structure": "a guess, made by putting other elements into another crystal's structure, and relaxing or resizing it with learned potentials"}, "ground_state": {"method": "r²SCAN", "program": "dft", "energy_above_hull_meV_per_atom": 53, "magnetic_order": "ferromagnetic"}, "notes_on_the_results": {"notes": ["At Sn1 the calculation gives a contact hyperfine field of +31.4 T, counted as positive along the crystal's net spin moment.", "At Sn2 the calculation gives a contact hyperfine field of +44.8 T, counted as positive along the crystal's net spin moment.", "By Löwdin's projections, Sn1's valence shell holds 1.60 s and 2.93 p electrons, of which the p orbital along the axis of Vzz holds 1.18 electrons, and the two across it 0.87 each on average; Sn2's valence shell holds 1.50 s and 3.00 p electrons, of which the p orbital along the axis of Vzz holds 0.96 electrons, and the two across it 1.02 each on average. These counts move charge from anions to cations, so they compare only between sites with like neighbours, and to about 0.03 electron. In our tests such counts followed large changes of a gradient, but not always those of about 10%. In a few test crystals an s electron was worth about +3.6 mm/s of shift, and a p electron −0.4."]}, "run_times": {"this_property": ["r²SCAN single point with electric field gradients, 2 runs (13 atoms, spin-polarised): 37 s (486 k-points) and 52 s (847 k-points) on 16 vCPUs (Intel Xeon).", "r²SCAN single point (13 atoms, 486 k-points, spin-polarised): 63 s on 16 vCPUs (Intel Xeon).", "Together these used 41 vCPU-minutes."]}}